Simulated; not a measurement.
{"formula": "Mg7In2Ga", "space_group": "P3m1", "property": "Bader charges", "method": {"name": "r²SCAN, with Bader's analysis of the density", "program": "our DFT code", "known_error": "In our tests on over 100 crystals, our DFT code's and VASP's mean charges of an element differed by 0.01 e in the median, and by about 0.3 e at most, in perchlorates, where our DFT code's match a calculation with all the electrons."}, "notes": ["Sites are numbered by element in the order of the structure's list, and are given only where an element's atoms differ by 0.05 e or more.", "A Bader charge is not an oxidation state: in a salt it's usually smaller, and in an alloy it also counts how the atoms share the space.", "Our own script averages the atoms' charges, and gives any maximum of the density on a bond between two like atoms of a non-metal or metalloid to those atoms.", "Electrons between the atoms, as in an electride, count as an atom's unless the density has a maximum there."], "structure": {"cell": {"a": 4.798, "c": 11.667}, "sites": [["Mg", "1a", 0, 0, 0], ["Mg", "1a", 0, 0, 0.2536], ["Mg", "1a", 0, 0, 0.5155], ["Mg", "1b", "1/3", "2/3", 0.1442], ["Mg", "1b", "1/3", "2/3", 0.677], ["Mg", "1c", "2/3", "1/3", 0.347], ["Mg", "1c", "2/3", "1/3", 0.847], ["In", "1a", 0, 0, 0.7583], ["In", "1b", "1/3", "2/3", 0.4144], ["Ga", "1c", "2/3", "1/3", 0.0963]], "relaxed_in": "r²SCAN", "starting_structure": "a calculated one from the Alexandria database"}, "values": {"mean_charges_e": {"Mg": 1.4, "In": -3.21, "Ga": -3.42}, "charges_of_unlike_sites_e": {"Mg1": 1.42, "Mg2": 1.32, "Mg3": 1.43, "Mg4": 1.43, "Mg5": 1.41, "Mg6": 1.42, "Mg7": 1.41, "In1": -3.04, "In2": -3.38}, "mean_basin_volumes_Å3": {"Mg": 8.9, "In": 58.9, "Ga": 52.7}}, "ground_state": {"method": "r²SCAN", "program": "our DFT code", "energy_above_hull_meV_per_atom": 47, "magnetic_order": "none"}, "run_times": {"this_property": ["Our DFT code, r²SCAN single point with Bader charges (10 atoms, 540 k-points): 30 s on 4 vCPUs (AMD EPYC)."]}}